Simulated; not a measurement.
{"formula": "MgTe", "space_group": "P6_3/mmc", "property": "point defect", "of": {"defect": "Al on Mg's site"}, "method": {"name": "r²SCAN+rVV10 supercell at one k-point, searched from several starting structures in PBEsol, corrected for its size, and set against HSE06's band edges", "program": "VASP 6.6.1, with our DFT code for the band edges and the permittivity, and pydefect 0.10.1 for the correction", "known_error": "Twenty donors' levels were 0.15 eV from measured ones on average, but the seven deeper than 0.1 eV were 0.4 off and the worst 1.4; formation energies were 0.5 eV off for Schottky and Frenkel pairs, nearly all in halides, and a like calculation of neutral oxygen vacancies was 0.8 eV off."}, "notes": ["Charges from +1 to −1 were calculated, in a supercell of 48 atoms whose images lie 10.8 Å apart. There, at one mean-value k-point, away from Γ, VASP relaxed eight defect structures with PBEsol, and then, with r²SCAN+rVV10, the best at each charge that the defect held. A relaxation stops, often at its first step in the second functional, once it is predicted to gain under 4 meV more in the first or 8 meV in the second, and that gain is counted. One that runs out of steps may have up to 50 meV left. The size correction (after Kumagai and Oba) uses a static permittivity of 16.5 to 19.9 by axis.", "Only the nearest neighbours are listed, so longer bonds may be left out.", "The remaining notes are on the crystal's structure and ground state.", "The gap in r²SCAN+rVV10 is typically 20 to 30% too narrow, by our tests.", "With spin–orbit coupling a gap in r²SCAN+rVV10 is usually too narrow, so it needn't be nearer the real one than the gap without."], "caution": "Some of these results are doubtful; see the notes after them.", "structure": {"cell": {"a": 4.191, "c": 6.839}, "sites": [["Mg", "2a", 0, 0, 0], ["Te", "2c", "1/3", "2/3", 0.25]], "relaxed_in": "r²SCAN+rVV10", "starting_structure": "a calculated one from the Open Quantum Materials Database"}, "values": {"host_band_gap_eV": 1.51, "stable_charges": [1, 0], "further_charges_may_be_stable": true, "transition_levels": [{"charges": "+1/0", "above_valence_band_eV": null, "below_conduction_band_eV": null}], "formation_energy_with_fermi_level_at_valence_band_top_eV": {"+1": -0.34, "0": null, "-1": 2.85}, "formation_energy_with_fermi_level_in_mid_gap_eV": 0.42, "growth_for_these_energies": {"favours_the_defect": "most", "chemical_potentials_from_elements_at_0_K_eV": {"Al": 0.0, "Mg": -1.08}, "in_equilibrium_with": ["elemental Al", "solid MgAl₂Te₄ (structure by analogy)"]}, "unpaired_electrons": {"+1": 0, "0": 1}}, "ground_state": {"method": "r²SCAN+rVV10", "program": "our DFT code", "energy_above_hull_meV_per_atom": 23, "magnetic_order": "none"}, "notes_on_the_results": {"notes": ["Aligned by the mean electrostatic potential, HSE06's valence-band top lies 0.25 eV below r²SCAN+rVV10's, and its conduction-band bottom 0.09 eV below r²SCAN+rVV10's, whose gap is 1.34 eV with the supercell's settings. These values leave out spin–orbit coupling, which narrows the ground state's gap by 0.25 eV. Unless it is said below, a deep level stays put while those edges move, so its depth changes by that edge's shift.", "It isn't known whether the defect can turn negative.", "At a charge of +1, it has 6 Te at 2.84 to 2.87 Å and 2 Mg at 3.47 Å, where Mg had 6 Te at 2.96 Å and 2 Mg at 3.42 Å. At a charge of 0 the defect has the localised electron. 33% of its orbital is on one Al, with 13% in all on two Te nearby. The Al's 6 bonds to Te, of 2.84 to 2.87 Å, lengthen by 0.07 Å.", "The following capture's numbers are only for information, and aren't settled, since the energy of one of its two charges isn't. At a charge of 0 the defect can capture a hole from the valence-band top, which frees 1.14 eV. The atoms then move, by 2.4 amu^½ Å in mass-weighted distance, and give 0.25 eV to phonons, so the emission peaks at 0.89 eV. Of that relaxation, 0.13 eV is the correction for the cell's size, mostly for the ions' polarisation beyond it. The motion and its forces are only those within the cell. By the forces that set off that motion, the phonons' mean energy is 19 meV, and so the Huang–Rhys factor is 14. That makes the band 0.16 eV wide at half its height in the cold, and 0.28 eV at 300 K. The two states' parabolas cross 0.78 eV up, which is the classical barrier to capture without light. Any error in HSE06's gap passes into these energies.", "At a charge of 0 the electron is loosely trapped. In our tests such ones came out up to 1.1 eV deeper than in HSE06, so that charge's energy and levels aren't settled.", "These numbers aren't settled, and are only for information. With the Fermi level at the valence-band top, the formation energy came out at 0.81 eV at a charge of 0. A localised carrier's energy is from an orbital of the distorted cell without it, and moves with its band edge from r²SCAN to HSE06. Counted from the valence-band top, the runs put the level (+1/0) at 1.14 eV.", "With the Fermi level less than 0.34 eV above the valence-band top its energy is below zero, so it would form until it had pushed the Fermi level back.", "The remaining notes are on the crystal's structure and ground state.", "The crystal lies 23 meV per atom above another structure of this formula, a measured one (COD 1538744) in space group P6_3mc."]}, "run_times": {"this_property": ["Our DFT code, r²SCAN single point, 2 runs (4 atoms): 4 s (144 k-points) and 6 s (486 k-points) on 4 vCPUs (AMD EPYC).", "Our DFT code, r²SCAN single point with band energies, 3 runs (4 atoms): from 3 s (144 k-points, bands at 21 k-points) to 7 s (144 k-points, bands at 65 k-points) on 4 vCPUs (AMD EPYC), summing to 15 s.", "Our DFT code, HSE06 single point with band energies (4 atoms, 196 k-points, bands at 2 k-points): 23 s on 16 vCPUs (AMD EPYC).", "Our DFT code, r²SCAN DFPT Γ-point phonons, permittivity and Born charges with their ground state (4 atoms, 196 k-points, 600-point k-mesh for the density and further k-points of its own for the field's response): 49 s on 4 vCPUs (AMD EPYC).", "pydefect, finite-size charge corrections, 14 runs: 2 to 3 s each on 4 vCPUs, summing to 37 s.", "Its runs, timed or not, include those on the perfect crystal, and any on an element, but not those behind its hull of competing phases."]}}